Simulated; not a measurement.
{"formula": "K2WO2(P2O7)", "space_group": "C2/c", "property": "orbital make-up of the electronic states", "method": {"name": "r²SCAN, with Löwdin's projections of the states", "program": "our DFT code", "known_error": "In our tests on 61 crystals, our DFT code and VASP agreed within 0.05 eV on a centre and 1 point on a share nine times in ten, but another choice of orbitals often changes a share by 10 to 60% of itself, and typically moves a centre by 0.1 eV, or by 0.3 for an early metal's d and 0.7 for a metal's p."}, "notes": ["Our DFT code projects the states on free atoms' orbitals, made orthogonal by Löwdin's method, and our own script averages over energy, so counts and shares are approximate.", "A shell's centre is the mean energy of the middle 80% of its filled states, over all its element's atoms, and its marks are the means around their 10% and 90% points. Its count includes its share of the bonds, so a formally empty shell has one too.", "What a shell has below the lowest energy that is counted, as in the 2s bands of N, O and F, is left out, so its count can be short.", "Energies are from the valence-band top, and states are counted down to −12 eV, or −17 for K 3p. A shell may have gaps between its marks, so its centre is a mean and needn't be a level. Weight in a distant band can pull a mark far out, and the centre too.", "The shares of the highest filled and the lowest empty state are means over any states that are degenerate with them. Those within 0.3 eV can differ, since a flatter band nearby can outweigh that state.", "The rest of the states lies in shells that aren't named, such as most elements' outer s, or in no orbital, as between the atoms. Most metals' empty p shells aren't projected on, so their neighbours' counts and shares take in part of that weight.", "These states are calculated without spin–orbit coupling, which would split W 5d.", "The remaining notes are on the crystal's structure and ground state.", "In a wide-gap oxide of Ti, V, Nb, Ta, Mo or W, the gap in r²SCAN is typically 0 to 15% below the measured edge of absorption, by our tests."], "values": {"filled_shells": {"K 3p": {"electrons_per_atom": 6.0, "centre_eV": -10.53, "lower_mark_eV": -10.7, "upper_mark_eV": -10.3}, "W 5d": {"electrons_per_atom": 3.1, "centre_eV": -3.65, "lower_mark_eV": -6.5, "upper_mark_eV": -1.7}, "P 3p": {"electrons_per_atom": 1.1, "centre_eV": -5.0, "lower_mark_eV": -8.7, "upper_mark_eV": -1.7}, "O 2p": {"electrons_per_atom": 5.0, "centre_eV": -2.37, "lower_mark_eV": -6.2, "upper_mark_eV": -0.3}}, "shares_within_0.3_eV_of_the_valence_band_top_percent": {"O 2p": 98, "the rest": 2}, "shares_within_0.3_eV_of_the_conduction_band_bottom_percent": {"W 5d": 62, "O 2p": 30, "P 3p": 2, "the rest": 6}, "shares_of_the_highest_filled_state_percent": {"O 2p": 98, "the rest": 1}, "shares_of_the_lowest_empty_state_percent": {"W 5d": 63, "O 2p": 29, "P 3p": 2, "the rest": 6}}, "structure": {"cell": {"a": 13.823, "b": 8.046, "c": 15.489, "beta": 98.85}, "sites": [["K", "8f", 0.1467, 0.1612, 0.2384], ["K", "8f", 0.1462, 0.0778, 0.975], ["W", "8f", 0.1148, 0.3536, 0.6359], ["P", "8f", 0.037, 0.3042, 0.4229], ["P", "8f", 0.1282, 0.4159, 0.845], ["O", "8f", 0.0257, 0.1521, 0.3677], ["O", "8f", 0.0365, 0.3187, 0.856], ["O", "8f", 0.0529, 0.4144, 0.0831], ["O", "8f", 0.0719, 0.2534, 0.5193], ["O", "8f", 0.121, 0.478, 0.7488], ["O", "8f", 0.1265, 0.4125, 0.3982], ["O", "8f", 0.1475, 0.1671, 0.687], ["O", "8f", 0.2217, 0.3314, 0.8793], ["O", "8f", 0.226, 0.4255, 0.6129]], "relaxed_in": "r²SCAN", "starting_structure": "a calculated one from the Materials Project"}, "ground_state": {"method": "r²SCAN", "program": "our DFT code", "energy_above_hull_meV_per_atom": 0, "magnetic_order": "none"}, "notes_on_the_results": {"notes": ["The highest energy at which K 3p holds most of the states is −10.28 eV, and the next band begins 0.45 eV above that."]}, "run_times": {"this_property": ["Our DFT code, r²SCAN single point with density of states (56 atoms, 48 k-points, 256-point k-mesh for the density of states): 3.4 min on 16 vCPUs (AMD EPYC)."]}}